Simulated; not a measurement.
{"subject": "Diffusion of Sn in place of Ni, with one Ni vacancy, along the (110) twin boundary of NiSi (MnP type)", "series": ["Vacancies, alone or with a guest, diffusing along the (110) twin boundary of NiSi (MnP type), in which the moving element changes", "Diffusion of Sn in place of Ni, with one Ni vacancy, along grain boundaries of NiSi (MnP type), in which the boundary changes"], "method": "Plane-wave PAW r²SCAN, at a cutoff of 480 eV, with no spin–orbit coupling, zero-point energy, tunnelling or entropy. The periodic cell has 144 sites and one defect, 8.3 Å from its images. Its size is fixed, as are the atoms at its second boundary, 12.5 Å away. The perfect crystal's cell has 96 sites, and meshes that are about as dense. A learned potential proposed the defect's forms and the hops between them, some of several atoms at once, within about 4.5 Å of the boundary. An optimiser of ours then relaxed on r²SCAN's forces the forms that might be lowest, and the forms and saddles of the lowest routes, aiming at 0.03 eV/Å, on 6 k-points and with a Gaussian smearing of 0.25 eV. Those runs had no spin. It passed by those of the host's hops that the potential, corrected by the case's DFT results, put about 0.3 eV or more under their route's top. For some lesser hop it found only a path that stays under the route's top, and no saddle. Hops in which atoms pass from site to site in a ring round the cell, or that take an antisite about half its width from the rest of the defect, were left out. Each relaxed hop was traced from end to end, in steps that move no atom by more than about 1 Å, so a short one may have no points but its ends and its top. No frequencies were calculated. Each energy is a single point on 36 k-points, with a search for lower electronic states, extrapolated from a smearing of 0.15 eV. There the program solves a few k-points and interpolates to the rest, and the search's trials take a coarser mesh. The other methods are such single points on r²SCAN's deciding structures, on 36 k-points, scaled to their own volume of NiSi: PBEsol (360 eV, lengths × 0.9978) and RPBE (360 eV, lengths × 1.0162). Lengths, charges and moments are r²SCAN's. A route is a chain of hops that carries Sn on without end, at least partly along the named direction, and its migration barrier is its highest point over that defect's lowest form. A guest and its vacancy or extra atom travel together, within about half the cell's width, so routes on which they part are left out. Of the host's atoms only Ni was sent from site to site, so forms and routes with antisites weren't sought, though any that turned up count. They could raise or lower the barrier. Each migration barrier counts from the lowest state in its own cell, so where the boundary binds the mover it can have a higher one than the crystal and still carry more.", "known_errors": "In random cases without a gap, a second search, twice as hard and on another potential, changed the easiest direction's value by 0.03 eV on average (2% of the mean value), and by over 0.1 eV in 4 of 32, and the other direction's by 0.02 eV on average (1% of the mean value), and by over 0.1 eV in 3 of 32. In tests, mostly of metals' grain boundaries, a new search in a cell of about twice the area changed the easiest direction's value by 0.15 eV on average (8% of the mean value), and by over 0.1 eV in 7 of 12, and the other direction's by 0.13 eV on average (6% of the mean value), and by over 0.1 eV in 3 of 11. One ordered boundary or interface at 0 K isn't a real one, which is more disordered and has many routes. ", "lab_check": "Too few measurements could be compared to pass or fail our migration barriers in conducting compounds. The mean error of r²SCAN was 1.56 eV for 3 loosely measured activation energies of guests in films of TiN (205% of their size, with all of ours too high). Such measurements disagree widely, and a film may have open gaps between its grains.", "clean_boundary": {"method": "r²SCAN", "crystal": "MnP type", "disorientation_deg": 66.63, "energy_J_m2": 0.647, "excess_volume_A": -0.05, "work_of_separation_J_m2": 3.24, "roomiest_hole_radius_A": 1.94, "roomiest_hole_radius_in_the_bulk_A": 1.93, "repeat_in_coincidence_cells": 1, "found_by": "A search of 999 trials on interatomic potentials, ranked by the learned PET-MAD, varied the grains' slide, the boundary's number of atoms and its repeat, at the crystal's composition. r²SCAN relaxed the lowest candidates, and this is the lowest of those that ended soundly, or the simplest that ties with it."}, "doubts": ["Some of these results are doubtful; see the notes after them."], "in_the_perfect_crystal": [{"defect": "Sn in place of Ni, with one Ni vacancy", "searched": {"PET-MAD": {"starts": 44, "forms": 31, "paths": 132}, "r²SCAN": {"forms": 4, "paths": 3, "further_tops_looked_at": 1}}, "forms": [{"form": "A", "Sn": {"neighbours_A": {"Ni": [2.42, 2.44, 2.47, 2.65], "Si": [2.78, 2.86, 2.99, 3.0, 3.01]}, "next_atom_beyond_those_A": 3.06, "Voronoi_volume_A3": 16.5, "from_the_nearest_Ni_site_A": 1.79, "Bader_charge_e": 0.56}, "antisites": ["Si on Ni, 4.2 Å from the empty site", "Sn on Si, 2.3 Å from the empty site"], "element_of_the_empty_site": "Ni", "emptiest_Ni_site_before_it_was_emptied": {"neighbours_A": {"Si": [2.26, 2.31, 2.31, 2.36, 2.39, 2.39], "Ni": [2.64, 2.64, 2.69, 2.69]}, "next_atom_beyond_those_A": 3.34, "Voronoi_volume_A3": 11.5}, "nearest_atom_to_that_site_now_A": 0.1, "Sn_to_that_A": 2.68, "host_atoms_well_off_their_sites": 1, "over_the_lowest_form_eV": {"r²SCAN": 0.0}}, {"form": "B", "Sn": {"neighbours_A": {"Si": [2.55, 2.58, 2.59, 2.6, 2.65, 2.74], "Ni": [2.63, 2.65, 2.65]}, "next_atom_beyond_those_A": 3.34, "Voronoi_volume_A3": 15.3, "from_the_nearest_Ni_site_A": 0.07, "Bader_charge_e": 0.32}, "emptiest_Ni_site_before_it_was_emptied": {"neighbours_A": {"Si": [2.26, 2.31, 2.31, 2.36, 2.39, 2.39], "Ni": [2.64, 2.64, 2.69, 2.69]}, "next_atom_beyond_those_A": 3.34, "Voronoi_volume_A3": 11.5}, "nearest_atom_to_that_site_now_A": 2.2, "Sn_to_that_A": 2.62, "over_the_lowest_form_eV": {"r²SCAN": 0.79}}, {"form": "C", "Sn": {"neighbours_A": {"Si": [2.56, 2.56, 2.59, 2.61, 2.71, 2.73], "Ni": [2.62, 2.62, 2.67, 2.84]}, "next_atom_beyond_those_A": 3.57, "Voronoi_volume_A3": 14.6, "from_the_nearest_Ni_site_A": 0.16, "Bader_charge_e": 0.32}, "emptiest_Ni_site_before_it_was_emptied": {"neighbours_A": {"Si": [2.26, 2.31, 2.31, 2.36, 2.39, 2.39], "Ni": [2.64, 2.64, 2.69, 2.69]}, "next_atom_beyond_those_A": 3.34, "Voronoi_volume_A3": 11.5}, "nearest_atom_to_that_site_now_A": 2.09, "Sn_to_that_A": 3.2, "over_the_lowest_form_eV": {"r²SCAN": 0.83}}, {"form": "D", "Sn": {"neighbours_A": {"Ni": [2.37, 2.6, 2.6], "Si": [2.5, 2.59]}, "next_atom_beyond_those_A": 2.93, "Voronoi_volume_A3": 17.1, "from_the_nearest_Ni_site_A": 1.89, "Bader_charge_e": 0.57}, "emptiest_Ni_site_before_it_was_emptied": {"neighbours_A": {"Si": [2.26, 2.31, 2.31, 2.36, 2.39, 2.39], "Ni": [2.64, 2.64, 2.69, 2.69]}, "next_atom_beyond_those_A": 3.34, "Voronoi_volume_A3": 11.5}, "nearest_atom_to_that_site_now_A": 1.89, "Sn_to_that_A": 1.89, "host_atoms_well_off_their_sites": 1, "over_the_lowest_form_eV": {"r²SCAN": 2.15}}], "main_hops": [{"hop": 1, "between_forms": ["C", "D"], "atoms_that_move_A": [["Sn", 1.8], ["Si", 1.67]], "Sn_at_the_top": {"neighbours_A": {"Ni": [2.38, 2.47], "Si": [2.49, 2.67, 2.82, 2.83, 2.93]}, "next_atom_beyond_those_A": 3.25, "Voronoi_volume_A3": 17.3, "Bader_charge_e": 0.54}, "top_over_its_two_ends_eV": {"r²SCAN": [1.51, 0.19]}, "top_over_the_lowest_form_eV": {"r²SCAN": 2.34}}, {"hop": 2, "between_forms": ["C", "B"], "atoms_that_move_A": [["Ni", 2.78]], "Ni_at_the_top": {"neighbours_A": {"Si": [2.19, 2.22, 2.25]}, "next_atom_beyond_those_A": 2.53, "Voronoi_volume_A3": 14.1, "Bader_charge_e": -0.41}, "top_over_its_two_ends_eV": {"r²SCAN": [1.65, 1.7]}, "top_over_the_lowest_form_eV": {"r²SCAN": 2.48}}], "lowest_route_in_any_direction": {"hops_in_a_repeat": 10, "repeat_A": 3.34, "highest_hop": 2, "migration_barrier_eV": {"r²SCAN": 2.48, "PBEsol": 2.46, "RPBE": 2.21}}}], "at_the_boundary": [{"defect": "Sn in place of Ni, with one Ni vacancy", "searched": {"PET-MAD": {"starts": 148, "forms": 232, "paths": 1139}, "r²SCAN": {"forms": 47, "paths": 26, "further_tops_looked_at": 36}}, "forms": [{"form": "A", "Sn": {"height_A": 0.96, "neighbours_A": {"Ni": [2.44, 2.46, 2.48, 2.64], "Si": [2.71]}, "next_atom_beyond_those_A": 2.99, "Voronoi_volume_A3": 16.8, "from_the_nearest_Ni_site_A": 1.22, "Bader_charge_e": 0.61}, "antisites": ["Si on Ni, 4.0 Å from the empty site"], "atoms_between_sites": ["Sn"], "element_of_the_empty_site": "Ni", "emptiest_Ni_site_before_it_was_emptied": {"height_A": 1.33, "neighbours_A": {"Si": [2.28, 2.29, 2.33, 2.35, 2.4, 2.64], "Ni": [2.62, 2.65, 2.66, 2.66, 2.7]}, "next_atom_beyond_those_A": 3.34, "Voronoi_volume_A3": 11.4}, "nearest_atom_to_that_site_now_A": 0.29, "Sn_to_that_A": 3.14, "host_atoms_well_off_their_sites": 1, "over_the_lowest_form_eV": {"r²SCAN": 0.0}}, {"form": "B", "Sn": {"height_A": 0.67, "neighbours_A": {"Ni": [2.47, 2.58, 2.64, 2.67], "Si": [2.57, 2.68, 2.84, 2.94, 3.0, 3.0]}, "next_atom_beyond_those_A": 3.2, "Voronoi_volume_A3": 15.9, "from_the_nearest_Ni_site_A": 1.84, "Bader_charge_e": 0.58}, "antisites": ["Si on Ni, 4.2 Å from the empty site", "Sn on Si, 2.4 Å from the empty site"], "element_of_the_empty_site": "Ni", "emptiest_Ni_site_before_it_was_emptied": {"height_A": 0.01, "neighbours_A": {"Si": [2.28, 2.29, 2.3, 2.33, 2.35, 2.4], "Ni": [2.6, 2.62, 2.66, 2.77]}, "next_atom_beyond_those_A": 3.25, "Voronoi_volume_A3": 11.2}, "nearest_atom_to_that_site_now_A": 0.17, "Sn_to_that_A": 2.68, "host_atoms_well_off_their_sites": 1, "over_the_lowest_form_eV": {"r²SCAN": 0.76}}, {"form": "C", "Sn": {"height_A": 0.14, "neighbours_A": {"Si": [2.52, 2.6, 2.63, 2.64, 2.69, 2.79], "Ni": [2.63, 2.71, 2.92, 3.12]}, "next_atom_beyond_those_A": 3.32, "Voronoi_volume_A3": 16.0, "from_the_nearest_Ni_site_A": 0.35, "Bader_charge_e": 0.31}, "emptiest_Ni_site_before_it_was_emptied": {"height_A": 1.3, "neighbours_A": {"Si": [2.31, 2.31, 2.33, 2.34, 2.43, 2.64], "Ni": [2.6, 2.65, 2.67, 2.76, 2.77]}, "next_atom_beyond_those_A": 3.21, "Voronoi_volume_A3": 11.8}, "nearest_atom_to_that_site_now_A": 2.08, "Sn_to_that_A": 2.26, "over_the_lowest_form_eV": {"r²SCAN": 1.27}}, {"form": "D", "Sn": {"height_A": 1.16, "neighbours_A": {"Si": [2.53, 2.6, 2.68, 2.69, 2.7, 2.98], "Ni": [2.54, 2.64, 2.65, 2.71, 2.85]}, "next_atom_beyond_those_A": 3.35, "Voronoi_volume_A3": 14.4, "from_the_nearest_Ni_site_A": 0.21, "Bader_charge_e": 0.4}, "emptiest_Ni_site_before_it_was_emptied": {"height_A": 1.33, "neighbours_A": {"Si": [2.28, 2.29, 2.33, 2.35, 2.4, 2.64], "Ni": [2.62, 2.65, 2.66, 2.66, 2.7]}, "next_atom_beyond_those_A": 3.34, "Voronoi_volume_A3": 11.4}, "nearest_atom_to_that_site_now_A": 2.03, "Sn_to_that_A": 4.77, "over_the_lowest_form_eV": {"r²SCAN": 1.4}}, {"form": "E", "Sn": {"height_A": 0.06, "neighbours_A": {"Si": [2.54, 2.55, 2.56, 2.65, 2.71, 2.77], "Ni": [2.61, 2.62, 2.8]}, "next_atom_beyond_those_A": 3.31, "Voronoi_volume_A3": 15.5, "from_the_nearest_Ni_site_A": 0.13, "Bader_charge_e": 0.24}, "emptiest_Ni_site_before_it_was_emptied": {"height_A": 1.33, "neighbours_A": {"Si": [2.28, 2.29, 2.33, 2.35, 2.4, 2.64], "Ni": [2.62, 2.65, 2.66, 2.66, 2.7]}, "next_atom_beyond_those_A": 3.34, "Voronoi_volume_A3": 11.4}, "nearest_atom_to_that_site_now_A": 2.09, "Sn_to_that_A": 2.5, "over_the_lowest_form_eV": {"r²SCAN": 1.48}}], "main_hops": [{"hop": 1, "between_forms": ["B", "D"], "atoms_that_move_A": [["Ni", 2.63], ["Si", 2.48], ["Sn", 1.86]], "Sn_at_the_top": {"height_A": 0.9, "neighbours_A": {"Ni": [2.55, 2.56, 2.61, 2.71], "Si": [2.61, 2.7, 2.71, 2.83, 2.85, 3.02, 3.13]}, "next_atom_beyond_those_A": 3.31, "Voronoi_volume_A3": 15.5, "Bader_charge_e": 0.53}, "top_over_its_two_ends_eV": {"r²SCAN": [1.62, 0.98]}, "top_over_the_lowest_form_eV": {"r²SCAN": 2.39}}, {"hop": 2, "between_forms": ["one that isn't listed", "one that isn't listed"], "atoms_that_move_A": [["Ni", 2.25], ["Si", 0.87]], "Ni_at_the_top": {"height_A": 0.49, "neighbours_A": {"Si": [2.17, 2.26, 2.31, 2.63, 2.71], "Ni": [2.51, 2.51, 2.68]}, "next_atom_beyond_those_A": 2.8, "Voronoi_volume_A3": 12.6, "Bader_charge_e": -0.33}, "top_over_the_lowest_form_eV": {"r²SCAN": 2.49}}, {"hop": 3, "between_forms": ["one that isn't listed", "one that isn't listed"], "atoms_that_move_A": [["Ni", 2.89]], "Ni_at_the_top": {"height_A": 0.44, "neighbours_A": {"Si": [2.2, 2.2, 2.28, 2.52, 2.53, 2.66], "Ni": [2.37]}, "next_atom_beyond_those_A": 2.98, "Voronoi_volume_A3": 12.8, "Bader_charge_e": -0.58}, "top_over_the_lowest_form_eV": {"r²SCAN": 2.49}}, {"hop": 4, "between_forms": ["C", "E"], "atoms_that_move_A": [["Ni", 2.84]], "Ni_at_the_top": {"height_A": 0.3, "neighbours_A": {"Si": [2.26, 2.3, 2.4, 2.43], "Ni": [2.43], "Sn": [2.48]}, "next_atom_beyond_those_A": 2.78, "Voronoi_volume_A3": 13.6, "Bader_charge_e": -0.3}, "top_over_its_two_ends_eV": {"r²SCAN": [1.23, 1.02]}, "top_over_the_lowest_form_eV": {"r²SCAN": 2.5}}], "lowest_route_along_[001]": {"hops_in_a_repeat": 34, "repeat_A": {"[001]": 5.57, "[1-10]": 6.11}, "highest_hop": 4, "migration_barrier_eV": {"r²SCAN": 2.5, "PBEsol": 2.49, "RPBE": 2.21}}, "lowest_route_along_[1-10]": {"hops_in_a_repeat": 34, "repeat_A": {"[001]": 5.57, "[1-10]": 6.11}, "highest_hop": 4, "migration_barrier_eV": {"r²SCAN": 2.5, "PBEsol": 2.49, "RPBE": 2.21}}}], "result": {"in the perfect crystal": {"migration_barrier_eV": {"r²SCAN": 2.48, "PBEsol": 2.46, "RPBE": 2.21}}, "along [001]": {"migration_barrier_eV": {"r²SCAN": 2.5, "PBEsol": 2.49, "RPBE": 2.21}}, "along [1-10]": {"migration_barrier_eV": {"r²SCAN": 2.5, "PBEsol": 2.49, "RPBE": 2.21}}, "segregation_energy_eV_negative_if_bound": {"r²SCAN": -1.15, "PBEsol": -1.08, "RPBE": -1.04}, "easiest_top_over_the_lowest_state_in_the_perfect_crystal_eV": {"r²SCAN": 1.35, "PBEsol": 1.42, "RPBE": 1.17}, "easiest_direction_less_the_perfect_crystal_eV": {"r²SCAN": 0.02, "PBEsol": 0.04, "RPBE": 0.0}, "agreement": "In r²SCAN, PBEsol and RPBE the difference is within 0.05 eV of zero.", "with_the_segregation_energy_counted": {"about": "That difference plus the segregation energy is the change in the activation energy of the flux that this defect carries, while it's dilute and in equilibrium with the perfect crystal. A strongly bound one soon fills its sites, and then gains less. Another defect may carry more.", "easiest_direction_less_the_perfect_crystal_eV": {"r²SCAN": -1.13, "PBEsol": -1.04, "RPBE": -1.04}, "agreement": "The methods agree on the sign. In r²SCAN, PBEsol and RPBE that flux has a lower activation energy along the boundary. They span 0.09 eV, or 8% of the largest."}, "log10_rates": {"about": "The common logarithm of (kT/h) exp(−E/kT), per second, with that migration barrier as E. The prefactor is assumed, and entropies and correlation are left out, so it may be off by a few powers of ten. It's for a defect that is already there.", "at_100_C": {"easiest direction": {"r²SCAN": -20.9, "PBEsol": -20.7, "RPBE": -17.0, "spread": 3.9}, "perfect crystal": {"r²SCAN": -20.6, "PBEsol": -20.3, "RPBE": -17.0, "spread": 3.6}}, "at_400_C": {"easiest direction": {"r²SCAN": -5.6, "PBEsol": -5.5, "RPBE": -3.4, "spread": 2.2}, "perfect crystal": {"r²SCAN": -5.4, "PBEsol": -5.3, "RPBE": -3.4, "spread": 2.0}}}}, "structures": {"of": "Sn in place of Ni, with one Ni vacancy, at the boundary, relaxed in r²SCAN", "cell_A": [[5.5689, 6.1081, 0.0], [-5.5689, 6.1081, 0.0], [0.0, 0.0, 25.0817]], "boundary_at_z_A": 12.54, "symbols": "Si Si Si Si Si Si Si Si Si Si Si Si Ni Ni Ni Ni Ni Ni Ni Ni Ni Ni Ni Ni Si Si Si Si Si Si Si Si Si Si Si Si Si Si Si Si Si Si Si Si Si Si Si Si Si Si Si Si Si Si Si Si Si Si Si Si Si Si Si Si Si Si Si Si Si Si Si Si Si Si Si Si Si Si Si Si Si Si Si Si Ni Ni Ni Ni Ni Ni Ni Ni Ni Ni Ni Ni Ni Ni Ni Ni Ni Ni Ni Ni Ni Ni Ni Ni Ni Ni Ni Ni Ni Ni Ni Ni Ni Ni Ni Ni Ni Ni Ni Ni Ni Ni Ni Ni Ni Ni Ni Ni Ni Ni Ni Ni Ni Ni Ni Ni Ni Ni Sn", "lowest_form_A": [[4.61, 3.31, 0.41], [3.81, 0.9, 0.97], [0.95, 5.47, 1.93], [3.74, 2.42, 23.15], [1.02, 3.96, 24.11], [1.82, 0.26, 24.67], [4.61, 9.42, 0.41], [3.81, 7.01, 0.97], [0.95, 11.58, 1.93], [3.74, 8.52, 23.15], [1.02, 10.06, 24.11], [1.82, 6.37, 24.67], [5.26, 5.53, 0.01], [3.11, 4.83, 1.3], [0.39, 1.62, 1.34], [3.17, 4.68, 23.75], [0.33, 1.78, 23.78], [2.47, 2.48, 25.08], [5.26, 11.64, 0.01], [3.11, 10.94, 1.3], [0.39, 7.73, 1.34], [3.17, 10.78, 23.75], [0.33, 7.89, 23.78], [2.47, 8.59, 25.08], [1.89, 3.08, 2.23], [4.66, 1.53, 3.26], [3.73, 5.17, 3.6], [0.94, 3.66, 4.63], [1.85, 1.25, 5.08], [4.65, 5.82, 6.05], [3.71, 3.38, 6.41], [0.92, 1.84, 7.44], [1.79, 5.51, 7.74], [4.62, 3.97, 8.73], [3.72, 1.57, 9.26], [0.9, 6.05, 10.23], [1.88, 3.76, 10.62], [4.66, 2.23, 11.58], [2.22, 7.73, 11.35], [0.93, 2.92, 13.02], [1.86, 5.24, 13.54], [4.67, 0.71, 14.51], [3.68, 3.08, 14.87], [0.92, 4.66, 15.84], [1.85, 1.01, 16.21], [4.58, 2.5, 17.29], [3.71, 4.93, 17.66], [0.91, 0.34, 18.64], [1.84, 2.79, 19.04], [4.63, 4.31, 20.02], [3.72, 0.62, 20.46], [0.93, 2.13, 21.46], [1.87, 4.6, 21.82], [4.67, 0.03, 22.86], [1.9, 9.19, 2.23], [4.67, 7.65, 3.27], [3.72, 11.28, 3.62], [0.96, 9.78, 4.61], [1.86, 7.35, 5.08], [4.63, 11.93, 6.06], [3.69, 9.48, 6.46], [0.94, 7.96, 7.42], [1.88, 11.62, 7.85], [4.63, 10.13, 8.88], [3.73, 7.64, 9.27], [1.03, 12.33, 10.26], [1.66, 10.01, 10.55], [4.57, 8.31, 11.58], [3.78, 12.01, 12.17], [0.86, 8.96, 13.25], [1.76, 11.4, 13.56], [4.59, 6.85, 14.46], [3.66, 9.24, 14.79], [0.95, 10.77, 15.9], [1.85, 7.09, 16.26], [4.62, 8.6, 17.23], [3.71, 11.03, 17.66], [0.92, 6.46, 18.66], [1.85, 8.89, 19.05], [4.63, 10.42, 20.01], [3.73, 6.74, 20.45], [0.94, 8.24, 21.47], [1.87, 10.71, 21.82], [4.67, 6.14, 22.85], [5.22, 3.76, 2.71], [2.46, 0.79, 2.86], [0.34, 5.92, 4.15], [3.13, 2.94, 4.18], [5.24, 1.98, 5.5], [2.45, 5.1, 5.51], [0.31, 4.09, 6.92], [3.13, 1.13, 6.99], [5.23, 0.15, 8.31], [2.44, 3.25, 8.34], [0.35, 2.32, 9.67], [3.08, 5.42, 9.54], [2.5, 1.51, 11.21], [3.06, 3.52, 12.63], [0.38, 0.76, 12.64], [2.5, 1.34, 13.9], [5.18, 4.58, 14.05], [0.33, 2.42, 15.32], [3.12, 5.41, 15.43], [5.22, 0.24, 16.76], [2.42, 3.23, 16.78], [0.33, 4.19, 18.1], [3.1, 1.06, 18.18], [5.22, 2.06, 19.54], [2.44, 5.05, 19.57], [0.34, 6.01, 20.9], [3.12, 2.88, 20.93], [5.23, 3.85, 22.23], [2.43, 0.72, 22.36], [5.22, 9.87, 2.72], [2.46, 6.9, 2.86], [0.35, 12.04, 4.15], [3.13, 9.06, 4.19], [5.22, 8.08, 5.53], [2.45, 11.21, 5.55], [0.37, 10.22, 6.88], [3.14, 7.21, 7.0], [5.26, 6.22, 8.34], [2.44, 9.36, 8.39], [0.35, 8.42, 9.66], [3.19, 11.57, 9.8], [5.22, 10.47, 11.25], [2.95, 9.76, 12.48], [0.42, 6.7, 12.54], [2.42, 7.5, 13.93], [5.19, 10.71, 13.93], [0.33, 8.52, 15.44], [3.13, 11.5, 15.44], [5.22, 6.36, 16.72], [2.44, 9.32, 16.79], [0.34, 10.29, 18.12], [3.12, 7.18, 18.18], [5.22, 8.17, 19.52], [2.43, 11.16, 19.57], [0.34, 12.12, 20.9], [3.13, 9.0, 20.93], [5.24, 9.96, 22.23], [2.43, 6.82, 22.36], [4.47, 5.21, 11.58]], "top_of_the_easiest_route_A": [[4.61, 3.31, 0.41], [3.81, 0.9, 0.97], [0.95, 5.47, 1.93], [3.74, 2.42, 23.15], [1.02, 3.96, 24.11], [1.82, 0.26, 24.67], [4.61, 9.42, 0.41], [3.81, 7.01, 0.97], [0.95, 11.58, 1.93], [3.74, 8.52, 23.15], [1.02, 10.06, 24.11], [1.82, 6.37, 24.67], [5.26, 5.53, 0.01], [3.11, 4.83, 1.3], [0.39, 1.62, 1.34], [3.17, 4.68, 23.75], [0.33, 1.78, 23.78], [2.47, 2.48, 25.08], [5.26, 11.64, 0.01], [3.11, 10.94, 1.3], [0.39, 7.73, 1.34], [3.17, 10.78, 23.75], [0.33, 7.89, 23.78], [2.47, 8.59, 25.08], [1.88, 3.09, 2.22], [4.65, 1.56, 3.25], [3.73, 5.2, 3.61], [0.95, 3.72, 4.62], [1.84, 1.3, 5.05], [4.64, 5.89, 6.04], [3.75, 3.47, 6.4], [0.93, 1.91, 7.37], [1.82, 5.63, 7.8], [4.59, 4.17, 8.8], [3.73, 1.7, 9.2], [0.9, 6.31, 10.25], [1.71, 3.92, 10.34], [5.21, 2.49, 11.49], [3.79, 6.15, 11.98], [0.57, 2.75, 13.32], [1.66, 5.31, 13.64], [4.58, 0.74, 14.48], [3.88, 3.17, 14.97], [0.9, 4.58, 15.89], [1.88, 0.93, 16.28], [4.65, 2.43, 17.31], [3.72, 4.88, 17.68], [0.9, 0.31, 18.64], [1.83, 2.75, 19.05], [4.64, 4.29, 20.02], [3.73, 0.6, 20.47], [0.93, 2.11, 21.48], [1.88, 4.58, 21.82], [4.67, 0.03, 22.86], [1.88, 9.2, 2.22], [4.65, 7.67, 3.25], [3.72, 11.31, 3.61], [0.96, 9.83, 4.61], [1.85, 7.4, 5.04], [4.63, 12.0, 6.04], [3.72, 9.57, 6.41], [0.97, 8.05, 7.32], [1.86, 11.76, 7.84], [4.58, 10.28, 8.82], [3.67, 7.81, 9.18], [0.86, 12.3, 10.3], [1.74, 10.02, 10.58], [4.62, 8.5, 11.44], [3.74, 12.26, 12.06], [1.23, 8.96, 13.21], [1.78, 11.46, 13.47], [4.68, 6.67, 14.47], [3.69, 9.15, 14.81], [0.92, 10.66, 15.77], [1.85, 7.01, 16.29], [4.57, 8.53, 17.29], [3.67, 11.0, 17.65], [0.9, 6.4, 18.66], [1.85, 8.86, 19.04], [4.62, 10.4, 20.01], [3.72, 6.7, 20.47], [0.94, 8.22, 21.48], [1.88, 10.7, 21.82], [4.67, 6.13, 22.86], [5.22, 3.78, 2.72], [2.45, 0.81, 2.85], [0.34, 5.96, 4.14], [3.13, 2.98, 4.17], [5.23, 2.04, 5.47], [2.45, 5.16, 5.53], [0.33, 4.19, 6.91], [3.13, 1.22, 6.92], [5.24, 0.28, 8.27], [2.44, 3.36, 8.26], [0.3, 2.43, 9.53], [3.1, 5.62, 9.7], [2.38, 1.6, 10.99], [0.33, 0.73, 12.48], [2.42, 1.43, 13.98], [5.3, 4.51, 12.84], [0.34, 2.34, 15.49], [3.09, 5.31, 15.48], [5.2, 0.19, 16.75], [2.45, 3.16, 16.81], [0.31, 4.13, 18.1], [3.12, 1.04, 18.22], [5.23, 2.03, 19.56], [2.44, 5.01, 19.58], [0.34, 5.99, 20.91], [3.12, 2.86, 20.93], [5.24, 3.84, 22.23], [2.43, 0.71, 22.37], [5.22, 9.89, 2.72], [2.45, 6.92, 2.84], [0.34, 12.08, 4.14], [3.13, 9.1, 4.16], [5.22, 8.15, 5.48], [2.44, 11.27, 5.54], [0.36, 10.32, 6.9], [3.14, 7.3, 6.94], [5.23, 6.34, 8.34], [2.43, 9.52, 8.3], [0.37, 8.57, 9.46], [3.14, 11.7, 9.76], [2.39, 7.79, 11.16], [5.22, 10.71, 11.1], [3.17, 9.97, 12.44], [0.32, 6.76, 12.58], [2.54, 7.34, 13.91], [5.11, 10.72, 13.98], [0.39, 8.45, 15.4], [3.1, 11.45, 15.41], [5.24, 6.25, 16.69], [2.43, 9.27, 16.78], [0.35, 10.27, 18.12], [3.11, 7.12, 18.21], [5.21, 8.14, 19.56], [2.43, 11.13, 19.58], [0.34, 12.1, 20.9], [3.12, 8.97, 20.94], [5.24, 9.95, 22.23], [2.43, 6.81, 22.37], [3.06, 3.51, 12.5]]}, "notes_on_the_results": {"doubts": ["For Sn in place of Ni, with one Ni vacancy, at the boundary: in this narrow cell it can travel through its periodic image, by a closed row of displaced atoms or by leaving a part of itself behind, which is no lone defect's route. Such forms, and the hops whose proposed paths do so, were set aside. ", "For Sn in place of Ni, with one Ni vacancy, at the boundary: its lowest form has an atom on another element's site, and might come apart. Such forms weren't sought systematically, so other cells may have one that was missed. In r²SCAN, at the relaxations' settings, it lies 0.31 eV under the lowest relaxed form with none, from which its barriers would be that much lower.", "For Sn in place of Ni, with one Ni vacancy, at the boundary: its route along [001] passes a form with an atom on another element's site, and such routes weren't sought systematically.", "For Sn in place of Ni, with one Ni vacancy, at the boundary: its route along [1-10] passes a form with an atom on another element's site, and such routes weren't sought systematically.", "For Sn in place of Ni, with one Ni vacancy, in the perfect crystal: its lowest form has an atom on another element's site, and might come apart. Such forms weren't sought systematically, so other cells may have one that was missed. In r²SCAN, at the relaxations' settings, it lies 0.79 eV under the lowest relaxed form with none, from which its barriers would be that much lower. Its routes don't pass that form, so its barriers assume equilibrium between the forms, and leaving it may take more."]}, "run_times": ["search for forms and paths on the learned potential PET-MAD, 3 runs (143 atoms): 88 to 7,464 s each on 16 vCPUs (AMD EPYC, AMD EPYC 9755).", "r²SCAN relaxations of forms, paths and saddles in the DFT code, 29 runs (143 atoms): 10 to 191 s each on one H100.", "force constants on the learned potential PET-MAD, from which DFT's optimiser starts, 18 runs (143 atoms): 38 to 464 s each on 8 vCPUs (AMD EPYC, AMD EPYC 9755, Intel Xeon).", "search for forms and paths on the learned potential PET-MAD, 30 runs (95 to 143 atoms): 2 to 2,241 s each on 8 vCPUs (AMD EPYC, AMD EPYC 9755, Intel Xeon).", "r²SCAN single point, with a search for lower electronic states, in the DFT code, 9 runs (143 atoms): 36 to 59 s each on one H100.", "PBEsol stresses of the perfect crystal, for its lattice, in the DFT code (8 atoms): 54 s on 16 vCPUs (AMD EPYC).", "PBEsol single point, with a search for lower electronic states, in the DFT code, 3 runs (143 atoms): 20 to 23 s each on one H100.", "RPBE stresses of the perfect crystal, for its lattice, in the DFT code (8 atoms): 49 s on 16 vCPUs (AMD EPYC).", "RPBE single point, with a search for lower electronic states, in the DFT code, 3 runs (143 atoms): 23 to 28 s each on one H100.", "r²SCAN single point, with a search for lower electronic states, in the DFT code (144 atoms): 32 s on one H200.", "PBEsol single point, with a search for lower electronic states, in the DFT code (144 atoms): 21 s on one H200.", "RPBE single point, with a search for lower electronic states, in the DFT code (144 atoms): 19 s on one H200.", "r²SCAN relaxations of forms, paths and saddles in the DFT code, 8 runs (95 atoms): 90 to 644 s each on 8 vCPUs (AMD EPYC 9755).", "r²SCAN single point, with a search for lower electronic states, in the DFT code, 7 runs (95 to 96 atoms): 413 to 715 s each on 8 vCPUs (AMD EPYC, AMD EPYC 9755).", "PBEsol single point, with a search for lower electronic states, in the DFT code, 3 runs (95 to 96 atoms): 172 to 250 s each on 8 vCPUs (AMD EPYC, AMD EPYC 9755).", "RPBE single point, with a search for lower electronic states, in the DFT code, 3 runs (95 to 96 atoms): 156 to 308 s each on 8 vCPUs (AMD EPYC, AMD EPYC 9755)."]}